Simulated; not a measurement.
{"formula": "MgNiO2", "space_group": "P4/mmm", "property": "electronic permittivity and Born charges", "method": {"name": "HSE06 perturbation theory, with the ions held, on the structure from r²SCAN+U (U = 2.4 eV on Ni), in its magnetic order and averaged over that order's domains", "program": "dft", "known_error": "In our tests of HSE06 on 15 magnetic insulators, beside four in which it gave no value or didn't finish, the electronic permittivity was typically 6% from the measured one, and no crystal's mean error was much over 10%, except in two compounds of Eu, whose values were 20 and 51% too high."}, "notes": ["The indices and the reflectance, at normal incidence, hold well below the gap and above the vibrations, and the polarisability is by Clausius and Mossotti's relation. A single permittivity is a mean over directions, and the single index and the reflectance follow from the mean electronic permittivity. The principal indices are listed lowest first, and the birefringence is their spread.", "Tensors have x along a and y in the plane of a and b, and a Born tensor is that of the atom at its site's listed position, with a row for each direction of the field. An element's sites are numbered in the structure's order.", "The structure's stability wasn't tested in HSE06.", "The remaining notes are on the crystal's structure and ground state.", "In our tests on oxides of divalent Mn or Ni, the gap in r²SCAN with a U was mostly too narrow, by up to 1.8 eV.", "r²SCAN+U can choose the wrong magnetic order, or give one to a crystal that really has none."], "structure": {"cell": {"a": 2.963, "c": 4.182}, "sites": [["Mg", "1a", 0, 0, 0], ["Ni", "1d", 0.5, 0.5, 0.5], ["O", "1b", 0, 0, 0.5], ["O", "1c", 0.5, 0.5, 0]], "relaxed_in": "r²SCAN+U (U = 2.4 eV on Ni)", "starting_structure": "a calculated one from the Open Quantum Materials Database"}, "values": {"electronic_permittivity": 4.08, "refractive_index": 2.02, "principal_refractive_indices": [2.017, 2.017, 2.024], "birefringence": 0.006, "reflectance_below_the_gap": 0.114, "electronic_polarisability_Å3_per_formula_unit": 4.44, "electronic_permittivity_tensor": [[4.07, 0, 0], [0, 4.07, 0], [0, 0, 4.1]], "born_charges_e": [{"site": "Mg", "mean": 2.04, "tensor": [[2.03, 0, 0], [0, 2.03, 0], [0, 0, 2.06]]}, {"site": "Ni", "mean": 2.07, "tensor": [[2.09, 0, 0], [0, 2.09, 0], [0, 0, 2.02]]}, {"site": "O1", "mean": -2.1, "tensor": [[-2.37, 0, 0], [0, -2.37, 0], [0, 0, -1.58]]}, {"site": "O2", "mean": -2.0, "tensor": [[-1.75, 0, 0], [0, -1.75, 0], [0, 0, -2.5]]}]}, "ground_state": {"method": "r²SCAN+U", "program": "dft", "energy_above_hull_meV_per_atom": 0, "magnetic_order": "antiferromagnetic"}, "run_times": {"this_property": ["HSE06 single point (8 atoms, 32 k-points, spin-polarised): 12 s on 16 vCPUs (AMD EPYC).", "HSE06 DFPT permittivity and Born charges with their ground state (8 atoms, 32 k-points, 128-point k-mesh for the field's response in a reduced basis, 36-point k-mesh for the exact exchange in that response, spin-polarised): 12 min on 16 vCPUs (AMD EPYC).", "Together these used 3.2 vCPU-hours."]}}